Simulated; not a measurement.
{"formula": "Y4Ti3SnO14", "space_group": "R-3m", "property": "Mössbauer parameters", "of": {"nucleus": "119Sn"}, "method": {"name": "r²SCAN", "program": "dft", "known_error": "In our tests its isomer shifts missed 27 measured ones by 0.12 mm/s on average, and its splittings were typically a quarter off, and too large for tin(II)."}, "notes": ["The parameters are for atoms at rest. Velocities are for the γ ray of 23.87 keV. The splitting has the sign of eQVzz, for the excited level's tabulated quadrupole moment Q of −132 mb (Stone, IAEA, INDC(NDS)-0833, 2021).", "The isomer shift is against CaSnO₃ or SnO₂, from the density at the nucleus by a straight line that is fitted to the measured shifts of 27 sites. How well it ranks similar crystals hasn't been tested.", "Spin–orbit coupling is left out, which can move the gradients at and beside Sn. In our tests it moved some heavy elements' by next to nothing, and Bi's in Bi₂Se₃ by over half.", "The remaining notes are on the crystal's structure and ground state.", "In a wide-gap oxide of Ti, V, Nb, Ta, Mo or W, the gap in r²SCAN is typically 0 to 15% below the measured edge of absorption, by our tests."], "structure": {"cell": {"a": 7.197, "c": 17.6}, "sites": [["Y", "3a", 0, 0, 0], ["Y", "9d", 0.5, 0, 0.5], ["Ti", "9e", 0.5, 0, 0], ["Sn", "3b", 0, 0, 0.5], ["O", "6c", 0, 0, 0.1241], ["O", "18h", 0.1353, 0.8647, 0.69], ["O", "18h", 0.1437, 0.8563, 0.4439]], "relaxed_in": "r²SCAN", "starting_structure": "a calculated one from the Materials Project"}, "values": {"sites": {"Sn": {"isomer_shift_mm_per_s": 0.12, "quadrupole_splitting_mm_per_s": -0.78, "Vzz_1e21_V_per_m2": 9.43, "asymmetry": 0, "Vzz_axis": "along c"}}}, "ground_state": {"method": "r²SCAN", "program": "dft", "energy_above_hull_meV_per_atom": 10, "magnetic_order": "none"}, "notes_on_the_results": {"notes": ["By Löwdin's projections, Sn's valence shell holds 0.81 s and 1.49 p electrons, of which the p orbital along the axis of Vzz holds 0.48 electrons, and the two across it 0.51 each on average. These counts move charge from anions to cations, so they compare only between sites with like neighbours, and to about 0.03 electron. In our tests an imbalance of under 0.2 electron followed the gradient poorly. In a few test crystals an s electron was worth about +3.6 mm/s of shift, and a p electron −0.4."]}, "run_times": {"this_property": ["r²SCAN single point with electric field gradients (22 atoms, 196 k-points): 16 s on 4 vCPUs (AMD EPYC).", "r²SCAN single point (22 atoms, 196 k-points): 26 s on 4 vCPUs (AMD EPYC).", "Together these used 2.8 vCPU-minutes."]}}